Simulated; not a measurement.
{"formula": "Rb2PbP2O7", "space_group": "C2/c", "property": "effective masses", "method": {"name": "r²SCAN without spin–orbit coupling or phonons, as the bare bands' conductivity masses, averaged over each edge's carriers at 300 K", "program": "The DFT code and BoltzTraP2 26.3.1", "known_error": "Without spin–orbit coupling, masses in compounds of Tl, Pb, Bi, Po or At can be far off, and in our tests on two lead chalcogenides were about four times the measured ones or more."}, "notes": ["A carrier's mass is the harmonic mean over directions.", "The distance to the next band is the least at one k-point, among the states within 0.1 eV of the edge.", "Spin–orbit coupling on its heavy atoms can change the masses markedly.", "Coordinates of k are in the reciprocal axes of the conventional cell.", "The remaining notes are on the crystal's structure and ground state.", "The gap in r²SCAN is typically 20 to 30% too narrow, by our tests.", "With spin–orbit coupling a gap in r²SCAN is usually too narrow, so it needn't be nearer the real one than the gap without."], "caution": "The crystal's structure or ground state is in some doubt; see the notes after the results.", "values": {"electron_mass_mₑ": 1.2, "electron_masses_by_direction_mₑ": {"at 6° from the normal to the bc plane": 0.85, "along b": 1.1, "at 6° from c": 3.3}, "electron_density_of_states_mass_mₑ": 1.4, "effective_density_of_conduction_states_at_300_K_per_cm3": 4.4e+19, "conduction_bottom_at": "Γ", "distance_to_the_next_conduction_band_eV": 0.03, "hole_mass_mₑ": 2.9, "hole_masses_by_direction_mₑ": {"at 21° from a": 1.7, "at 5° from [101]": 4.0, "along b": 4.9}, "hole_density_of_states_mass_mₑ": 2.9, "effective_density_of_valence_states_at_300_K_per_cm3": 1.2e+20, "valence_top_at": "zone-boundary point k = (1, 0, 0)", "distance_to_the_next_valence_band_eV": 0.05}, "structure": {"cell": {"a": 10.297, "b": 5.925, "c": 13.538, "beta": 107.43}, "sites": [["Rb", "8f", 0.1491, 0.2154, 0.6653], ["Pb", "4c", 0.25, 0.25, 0], ["P", "8f", 0.0239, 0.2762, 0.3633], ["O", "4e", 0, 0.1554, 0.25], ["O", "8f", 0.0987, 0.5029, 0.8615], ["O", "8f", 0.1054, 0.1013, 0.438], ["O", "8f", 0.1199, 0.3108, 0.1293]], "relaxed_in": "r²SCAN", "starting_structure": "a calculated one from the Open Quantum Materials Database"}, "ground_state": {"method": "r²SCAN", "program": "dft", "energy_above_hull_meV_per_atom": 8, "magnetic_order": "none"}, "notes_on_the_results": {"notes": ["The remaining notes are on the crystal's structure and ground state.", "The crystal lies 8 meV per atom above another structure of this formula, one built by analogy with a form of Na₂PbP₂O₇, in space group P-1."]}, "run_times": {"this_property": ["r²SCAN single point with band energies, 6 runs (24 atoms, 30 k-points): from 9 s (bands at 107 k-points) to 86 s (bands at 320 k-points) on 16 vCPUs, summing to 3.8 min.", "BoltzTraP2, band interpolation and Boltzmann transport (24 atoms, 6 bands, 661 irreducible k-points): 35 s on 4 vCPUs (AMD EPYC).", "Together these used 63 vCPU-minutes."]}}